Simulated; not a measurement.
{"formula": "ZnVP2O7", "space_group": "P-1", "property": "relaxed structure and formation energy", "method": {"name": "r²SCAN+U (U = 1 eV on V)", "program": "dft", "known_error": "On oxides and halides with a U in our tests, it missed measured formation enthalpies by 0.03 eV per atom and volumes by 1% on average. Its competing phases and elements may have used any of our builds. Put on one zero, their energies agreed within 0.13 meV per atom in nine of ten, but about one magnetic run in fifty ended in another state."}, "notes": ["A learned potential took the relaxation's first steps, and DFT finished it. No distortion of lower symmetry was looked for, except any that an order of spins or orbitals brings, so the crystal may be unstable against one.", "The hull is built from a list of measured and predicted phases of these elements, in the same method. Most of those were relaxed by a learned potential and then loosely by DFT, which in a few left the potential's cell as it was.", "The energies of the metals with a U, and of O₂, F₂ and Cl₂, each have a shift that is fitted to measured formation enthalpies.", "A label such as P1 counts that element's sites, in the structure's order.", "The formation energy is relative to hcp Zn, V's fitted energy, black P (measured enthalpies usually start from red P or else from white P, which lies higher) and O₂'s fitted energy.", "In our tests on oxides, the gap in r²SCAN with a U missed measured ones by 0.5 eV on average, and was about as often too wide as too narrow.", "r²SCAN+U can choose the wrong magnetic order, or give one to a crystal that really has none."], "caution": "Some of these results are doubtful; see the notes after them.", "structure": {"cell": {"a": 6.417, "b": 6.512, "c": 6.605, "alpha": 80.8, "beta": 64.6, "gamma": 80.1}, "sites": [["Zn", "2i", 0.1953, 0.161, 0.3675], ["V", "2i", 0.3906, 0.331, 0.7297], ["P", "2i", 0.1404, 0.6183, 0.1922], ["P", "2i", 0.2743, 0.8415, 0.7401], ["O", "2i", 0.108, 0.3642, 0.6255], ["O", "2i", 0.1017, 0.758, 0.9832], ["O", "2i", 0.1077, 0.9416, 0.6325], ["O", "2i", 0.2269, 0.3934, 0.1209], ["O", "2i", 0.3039, 0.7219, 0.2366], ["O", "2i", 0.4285, 0.9899, 0.7511], ["O", "2i", 0.4289, 0.6513, 0.6285]], "relaxed_in": "r²SCAN+U (U = 1 eV on V)", "before_relaxation": {"source": "a calculated one from the Materials Project", "space_group": "P-1", "cell": {"a": 6.546, "b": 6.621, "c": 6.719, "alpha": 80.01, "beta": 65.07, "gamma": 80.15}, "sites": [["Zn", "2i", 0.1813, 0.1716, 0.3788], ["V", "2i", 0.3921, 0.3302, 0.7304], ["P", "2i", 0.1428, 0.6182, 0.1867], ["P", "2i", 0.279, 0.8411, 0.7356], ["O", "2i", 0.1027, 0.3635, 0.6357], ["O", "2i", 0.1075, 0.7533, 0.9751], ["O", "2i", 0.1128, 0.9386, 0.6271], ["O", "2i", 0.2251, 0.3933, 0.1227], ["O", "2i", 0.3039, 0.7185, 0.2332], ["O", "2i", 0.4249, 0.9909, 0.7505], ["O", "2i", 0.4318, 0.6535, 0.6271]]}}, "values": {"formation_energy_eV_per_atom": -2.344, "energy_above_hull_meV_per_atom": 48, "band_gap_eV": 1.59, "gap_is_direct": false, "least_direct_gap_eV": 1.63, "density_g_per_cm3": 3.94, "volume_Å3_per_atom": 11.11, "magnetic_order": "ferromagnetic", "kind_of_order_is_decided_in_this_method": false, "net_moment_μB_per_formula_unit": 3.0, "dimensions_of_bonding": 3, "is_polar": false, "nearest_neighbours_Å": {"P–O": 1.49, "Zn–O": 2.0, "V–O": 2.03}, "neighbours": {"Zn": "5 O at 2.00 to 2.28 Å [distorted ZnO₅ trigonal bipyramid]", "V": "6 O at 2.03 to 2.41 Å [VO₆ octahedron, uneven bonds, angles 75 to 108°; 1 more O at 3.01 Å]", "P1 and P2": "4 O at 1.49 to 1.62 Å", "O1 and O4": "1 P at 1.53 to 1.55 Å, 1 Zn at 2.00 to 2.15 Å and 1 V at 2.17 to 2.41 Å", "O2": "2 P at 1.58 and 1.62 Å (133° apart)", "O3": "1 P at 1.53 Å and 2 Zn at 2.01 and 2.16 Å", "O5": "1 P at 1.49 Å and 1 V at 2.03 Å (P–O–V 143°)", "O6": "1 P at 1.53 Å, 1 V at 2.18 Å and 1 Zn at 2.28 Å", "O7": "1 P at 1.52 Å and 2 V at 2.11 and 2.14 Å"}, "shortest_distances_of_other_pairs_Å": {"Zn–Zn": 3.26, "V–V": 3.36, "Zn–V": 3.52}, "lowest_mixture_of_other_formulas": [{"formula": "VPO4", "space_group": "Cmcm", "share_of_atoms": 0.364, "formation_energy_eV_per_atom": -2.574, "structure_is_from": "the Materials Project"}, {"formula": "Zn2P2O7", "space_group": "Pbcm", "share_of_atoms": 0.333, "formation_energy_eV_per_atom": -2.282, "structure_is_from": "the Materials Project"}, {"formula": "Zn3V4(PO4)6", "space_group": "P-1", "share_of_atoms": 0.28, "formation_energy_eV_per_atom": -2.454, "structure_is_from": "the Materials Project"}, {"formula": "ZnP2", "space_group": "P4_12_12", "share_of_atoms": 0.023, "formation_energy_eV_per_atom": -0.331, "structure_is_from": "the Materials Project"}], "energy_above_that_mixture_meV_per_atom": 48}, "notes_on_the_results": {"notes": ["The lowest orders that were compared lie within 1 meV per magnetic atom of each other, so in this method the crystal would order only below about 10 K, if at all, unless other pairs of spins couple more strongly.", "Through its 5 O, Zn shares an edge with 1 Zn, and corners with 3 V and 5 P. Through its 6 O, V shares an edge with 1 V, and corners with 3 Zn and 6 P. Through its 4 O, P1 shares corners with 2 Zn, 3 V and 1 P (P–O–P 133°). Through its 4 O, P2 shares corners with 3 Zn, 3 V and 1 P (P–O–P 133°).", "Another structure of this formula, one from the Materials Project in space group P2_1/c, lies 34 meV per atom below the crystal. That structure has a formation energy of −2.378 eV per atom and 11.2 Å³ per atom, and is listed with 44 atoms in its primitive cell. On its own mesh of k-points, that structure's gap is 2.4 eV in r²SCAN+U (a full calculation may find another magnetic order, and a gap that differs by about 1 eV).", "The Zn₂P₂O₇ in the mixture lies 3 meV per atom below a measured form, which is in space group C2/c (COD 2310787).", "The magnetic order is undecided, since the lowest states are too close to rank with confidence.", "The gap depends on the order: in r²SCAN+U and on the same k-points, another state, with opposed spins and no net moment, has a gap that is 0.06 eV wider.", "Occupations of the d shells' natural orbitals, out of 1 for each spin, with U = 1 eV on V: V, majority 0.99 × 3, 0.14, 0.11 and minority 0.12, 0.09, 0.03 × 2, 0.02.", "The band gap is indirect, from the zone-boundary point k = (0, 0, 0.5) to Γ. Both edges of the gap belong to the majority spin. The least direct gap within one spin lies at Γ. Here k is in the reciprocal axes of the conventional cell."]}, "run_times": {"relaxation_and_ground_state": ["The learned potential PET-OMat, first guess at the structure, which DFT may not use (22 atoms): 10 s on 4 vCPUs (AMD EPYC).", "r²SCAN+U single point, 25 runs (spin-polarised): from 6 s (22 atoms, 36 k-points, light settings) to 68 s (44 atoms, 96 k-points) on 16 vCPUs, summing to 5.8 min.", "r²SCAN+U single point, 3 runs (22 atoms, 3×3×3 k-mesh, light settings): from 13 s to 22 s (spin-polarised) on 4 vCPUs (AMD EPYC), summing to 50 s.", "r²SCAN+U relaxation (22 atoms, 48 k-points, spin-polarised, 9 steps): 28 s on 16 vCPUs (AMD EPYC).", "r²SCAN+U single point with band energies, 2 runs (22 atoms, 192 k-points, spin-polarised): 27 s (bands at 36 k-points) and 44 s (bands at 154 k-points) on 16 vCPUs (AMD EPYC).", "Together these used 2.0 vCPU-hours."]}}